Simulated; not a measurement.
{"formula": "Fr2CuCl5", "space_group": "I4mm", "property": "band gap", "method": {"name": "HSE06, without phonons or spin–orbit coupling, but for the values that name the coupling", "program": "dft", "known_error": "In our one test on a compound with trivalent Cu, Ag or Au, the mixed-valent AgO, HSE06's gap was a few tenths of an eV narrower than the measured one, though it often overstates other metals' gaps between d levels."}, "notes": ["If this gap lies between the filled and the empty d levels of Cu, HSE06 may overstate it, since in pyrite it sets such levels over 1 eV farther apart than GW does (Zhang and Jiang, 2021, Front. Chem. 9, 747972).", "HSE06's band edges were sought on its k-mesh, at points where the ground state's bands lie at or near their edges, and where its own levels pointed to a narrower gap. So a place that symmetry doesn't fix is usually taken from those bands, and is only rough.", "The change that spin–orbit coupling makes to the gap is from HSE06 made self-consistent with it.", "Coordinates of k are in the reciprocal axes of the conventional cell.", "The remaining notes are on the crystal's structure and ground state.", "Nearly all the compounds of Fr from which the hull is built are copies of like elements' compounds, so a missing competing phase is likelier than usual.", "r²SCAN binds monovalent Cu in halides too weakly against divalent Cu and the metal, by 0.3 to 0.5 eV for each Cu atom in our tests against measurement. So it makes the real CuCl, CuBr and CuI unstable, and halides with less Cu too stable."], "values": {"band_gap_eV": 1.07, "gap_type": "indirect", "valence_top_at": "Γ", "conduction_bottom_at": "zone-boundary point k = (0.5, 0.5, 0.5)", "least_direct_gap_eV": 1.33, "least_direct_gap_at": "near k = (0.2, 0.2, 0)", "band_gap_with_spin_orbit_eV": 1.04, "least_direct_gap_with_spin_orbit_eV": 1.3}, "structure": {"cell": {"a": 7.157, "c": 10.221}, "sites": [["Fr", "4b", 0, 0.5, 0], ["Cu", "2a", 0, 0, 0.2258], ["Cl", "2a", 0, 0, 0.9706], ["Cl", "8c", 0.2168, 0.2168, 0.2525]], "relaxed_in": "r²SCAN+rVV10", "starting_structure": "a guess, made by putting other elements into another crystal's structure, with its cell estimated from like compounds, by learned potentials and a fit to DFT's volumes"}, "ground_state": {"method": "r²SCAN+rVV10", "program": "dft", "energy_above_hull_meV_per_atom": 40, "band_gap_eV": 0.37, "band_gap_with_spin_orbit_eV": 0.35, "magnetic_order": "none"}, "notes_on_the_results": {"notes": ["In hindsight, the test on AgO probably shows no error of HSE06's."]}, "run_times": {"this_property": ["HSE06 single point with band energies, 2 runs (8 atoms): 11 s (16 k-points, bands at 2 k-points) and 44 s (75 k-points, bands at 4 k-points) on 16 vCPUs (Intel Xeon).", "HSE06+SOC single point with band energies (8 atoms, 16 k-points, bands at 2 k-points): 4.8 min on 32 vCPUs (Intel Xeon).", "Together these used 2.8 vCPU-hours."]}}